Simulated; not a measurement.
{"formula": "SrCd(SeO3)2", "space_group": "P2_1/c", "property": "refractive index and optical absorption", "method": {"name": "r²SCAN by independent particles, moved to HSE06's gap, without excitons, local fields, phonons or spin–orbit coupling", "program": "dft", "known_error": "In our tests on 54 crystals with direct gaps over 1.2 eV, it missed the refractive index measured below the gap by 3% on average, while Abbe numbers were about a quarter too high, and absorption near the edge was often only half the measured."}, "notes": ["Coordinates of k are in the reciprocal axes of the conventional cell.", "The remaining notes are on the crystal's structure and ground state.", "The gap in r²SCAN is typically 20 to 30% too narrow, by our tests."], "structure": {"cell": {"a": 4.513, "b": 15.142, "c": 10.441, "beta": 112.95}, "sites": [["Sr", "4e", 0.2095, 0.1167, 0.4686], ["Cd", "4e", 0.0303, 0.1484, 0.8001], ["Se", "4e", 0.1352, 0.7024, 0.4205], ["Se", "4e", 0.4479, 0.0064, 0.2235], ["O", "4e", 0.0672, 0.001, 0.218], ["O", "4e", 0.0807, 0.2041, 0.254], ["O", "4e", 0.157, 0.202, 0.0138], ["O", "4e", 0.2246, 0.6869, 0.9378], ["O", "4e", 0.3444, 0.534, 0.107], ["O", "4e", 0.4833, 0.1067, 0.7684]], "relaxed_in": "r²SCAN", "starting_structure": "a measured one from the Crystallography Open Database"}, "values": {"refractive_index_at_long_wavelengths": 1.79, "electronic_permittivity": 3.2, "refractive_index_at_589_nm": 1.82, "refractive_index_at_589_nm_by_polarisation": {"along b": 1.81, "nearly perpendicular to the ab plane": 1.81, "at 7° from a": 1.83}, "birefringence_at_long_wavelengths": 0.018, "birefringence_at_589_nm": 0.021, "abbe_number": 39, "onset_of_direct_absorption_at_1_per_μm_eV": 5.81, "onset_above_band_gap_eV": 0.06, "onset_of_direct_absorption_at_10_per_μm_eV": 6.01, "direct_absorption_at_589_nm_per_μm": 0, "efficiency_of_an_ideal_solar_cell_0.5_μm_thick_by_direct_absorption_percent": 0.0}, "ground_state": {"method": "r²SCAN", "program": "dft", "energy_above_hull_meV_per_atom": 0, "magnetic_order": "none"}, "notes_on_the_results": {"notes": ["Every transition is moved up by 1.02 eV, which makes the least direct gap 5.80 eV, as in HSE06. The band gap in HSE06 is 5.75 eV, and without phonons nothing is absorbed between the two.", "The transition across r²SCAN's least direct gap, at a point near k = (0.39, 0.02, 0.11), is weak: its Kane energy 2|p|²/m is 0.24 eV, as a mean over polarisations. The first transition at that point whose mean Kane energy is 1 eV or more lies 0.34 eV higher.", "The polarisations' onsets lie close together: their spread, from where one reaches 1 per μm to where all do, is 0.06 eV.", "Up to 13 eV, the mean ε₂, smoothed by 0.1 eV, has peaks of 3.9 at 7.1 eV and 3.5 at 10.7 eV.", "The onsets share the error of HSE06's gap. In our tests on crystals other than halides to which it gave 4 to 6 eV, HSE06 missed 14 measured band gaps by 0.4 eV on average, nearly always too narrow, and 28 edges of absorption by as much, either way."]}, "run_times": {"this_property": ["HSE06 single point with band energies (40 atoms, 8 k-points, bands at 7 k-points): 1.8 min on 32 vCPUs (Intel Xeon).", "r²SCAN single point with independent-particle optics (40 atoms, 24 k-points, 349 bands, k·p interpolation between the k-points): 2.8 min on 16 vCPUs (Intel Xeon).", "r²SCAN single point with independent-particle optics (40 atoms, 24 k-points, 1 k-point for the optics, 101 empty bands): 64 s on 16 vCPUs (Intel Xeon).", "Together these used 2.0 vCPU-hours."]}}